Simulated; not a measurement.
{"formula": "Na3La2NpTe6", "space_group": "C2/m", "property": "Bader charges", "method": {"name": "r²SCAN+rVV10, with Bader's analysis of the density", "program": "our DFT code", "known_error": "In our tests on over 100 crystals, our DFT code's and VASP's mean charges of an element differed by 0.01 e in the median, and by about 0.3 e at most, in perchlorates, where our DFT code's match a calculation with all the electrons."}, "notes": ["A Bader charge is not an oxidation state: in a salt it's usually smaller, and in an alloy it also counts how the atoms share the space.", "Our own script averages the atoms' charges, and gives any maximum of the density on a bond between two like atoms of a non-metal or metalloid to those atoms.", "The values leave out spin–orbit coupling.", "The remaining notes are on the crystal's structure and ground state.", "A partly filled 5f shell has several states in r²SCAN, and a calculation can end in one that is up to 0.1 eV per atom above the lowest, with another gap and another ranking of the magnetic orders.", "The ground state's moments on neptunium are the spins alone, without the orbital moments that spin–orbit coupling brings. The real moments on neptunium, and their order, may be quite different, or they may vanish.", "With moments on an open 5f shell, the gap in r²SCAN+rVV10 was typically one to two thirds of HSE06's in our tests, both without spin–orbit coupling, which may narrow them.", "With spin–orbit coupling a gap in r²SCAN+rVV10 is usually too narrow, so it needn't be nearer the real one than the gap without.", "r²SCAN+rVV10 can choose the wrong magnetic order, or give one to a crystal that really has none."], "caution": "The crystal's structure or ground state is in some doubt; see the notes after the results.", "structure": {"cell": {"a": 7.937, "b": 13.767, "c": 7.856, "beta": 109.73}, "sites": [["Na", "2a", 0, 0, 0], ["Na", "4g", 0, 0.3321, 0], ["La", "4h", 0, 0.1666, 0.5], ["Np", "2d", 0, 0.5, 0.5], ["Te", "4i", 0.2533, 0, 0.7442], ["Te", "8j", 0.2454, 0.3355, 0.7446]], "relaxed_in": "r²SCAN+rVV10", "starting_structure": "a calculated one from the Alexandria database"}, "values": {"mean_charges_e": {"Na": 0.86, "La": 1.75, "Np": 1.68, "Te": -1.29}, "mean_basin_volumes_Å3": {"Na": 10.3, "La": 23.5, "Np": 24.0, "Te": 50.3}}, "ground_state": {"method": "r²SCAN+rVV10", "program": "our DFT code", "energy_above_hull_meV_per_atom": 0, "magnetic_order": "antiferromagnetic", "kind_of_order_is_decided_in_this_method": false}, "notes_on_the_results": {"notes": ["The remaining notes are on the crystal's structure and ground state.", "The magnetic order is undecided, since the lowest states are too close to rank with confidence.", "The gap depends on the order: in r²SCAN+rVV10 and on the same k-points, another state, with a net moment of 4.0 μB per formula unit, has a gap that is 0.17 eV narrower.", "The ground state's band edges weren't searched for again with spin–orbit coupling, so its gap with that may be too wide."]}, "run_times": {"this_property": ["Our DFT code, r²SCAN+rVV10 single point with Bader charges (24 atoms, 48 k-points, spin-polarised): 7.4 min on 16 vCPUs (Intel Xeon)."]}}